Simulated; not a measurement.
{"formula": "ScFe2B6", "space_group": "Immm", "property": "plasma frequency and Fermi velocity", "method": {"name": "r²SCAN", "program": "The DFT code and BoltzTraP2 26.3.1", "known_error": "In our tests on 28 metals, its plasma frequencies missed the measured ones by 13% in the median and were mostly too high, most of all in the magnets Fe and FeSn, at 1.7 and 2.6 times the measured."}, "notes": ["BoltzTraP2 interpolated the bands from 8897 irreducible k-points. The sums over the Fermi surface are at 300 K, without spin–orbit coupling, averaged over magnetic domains. The plasma frequency is Drude's, unscreened. All electrons are taken to have one mean free path λ, which isn't calculated. Correlations that make electrons heavier are left out.", "These are the figures of the magnetic order that is given, and can change much with that order.", "The remaining notes are on the crystal's structure and ground state.", "r²SCAN puts the magnetic metals Cr, Fe and Co too low in energy beside many of their compounds, so one that has been made can seem unstable, most of all where that element is among its competing phases.", "r²SCAN can give a metal moments that are too large, or that the real one lacks, and can choose the wrong order."], "values": {"plasma_frequency_eV": 1.93, "rms_fermi_velocity_1e5_m_per_s": 2.15, "resistivity_times_mean_free_path_1e-16_ohm_m2": 30.9, "lowest_plasma_frequency_eV": 1.82, "highest_plasma_frequency_eV": 2.08, "resistivity_times_mean_free_path_along_best_axis_1e-16_ohm_m2": 25.8, "resistivity_times_mean_free_path_along_worst_axis_1e-16_ohm_m2": 34.7}, "structure": {"cell": {"a": 3.022, "b": 6.098, "c": 8.266}, "sites": [["Sc", "2a", 0, 0, 0], ["Fe", "4j", 0.5, 0, 0.346], ["B", "4h", 0, 0.1518, 0.5], ["B", "8l", 0, 0.2437, 0.3069]], "relaxed_in": "r²SCAN", "starting_structure": "a calculated one from the Alexandria database"}, "ground_state": {"method": "r²SCAN", "program": "dft", "energy_above_hull_meV_per_atom": 73, "magnetic_order": "antiferromagnetic"}, "notes_on_the_results": {"notes": ["The plasma frequency is 2.08 eV along c, 1.88 along b and 1.82 along a, with a root mean square of 1.93. On their own k-mesh, these sums have 0.26 states per eV and atom at the Fermi level.", "The resistivity times λ is 25.8 × 10⁻¹⁶ Ω m² along c, 34.0 along b and 34.7 along a, with a harmonic mean of 30.9."]}, "run_times": {"this_property": ["r²SCAN single point with band energies, 23 runs (18 atoms, 576 k-points, spin-polarised): from 27 s (bands at 692 k-points) to 1.7 min (bands at 809 k-points) on 16 vCPUs, summing to 24 min.", "BoltzTraP2, band interpolation and Boltzmann transport, 4 runs (18 atoms, 10 bands): from 4 s (148 irreducible k-points) to 38 s (2,769 irreducible k-points) on 4 vCPUs (AMD EPYC), summing to 52 s.", "BoltzTraP2, band interpolation and Boltzmann transport (18 atoms, 10 bands, 8,897 irreducible k-points): 3.6 min on 32 vCPUs (AMD EPYC).", "Together these used 8.3 vCPU-hours."]}}